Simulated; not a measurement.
{"formula": "ScIn(BO3)2", "space_group": "R-3", "property": "point defect", "of": {"defect": "Sc on In's site"}, "method": {"name": "HSE06 supercell at one k-point, with the atoms held where r²SCAN left them after a search in PBEsol, and corrected for its size", "program": "VASP 6.6.1, with our DFT code for the band gap and the permittivities, and pydefect 0.10.1 for the correction"}, "notes": ["Charges from +2 to −2 were calculated, in a supercell of 80 atoms whose images lie 9.6 Å apart. There, at one mean-value k-point, away from Γ, VASP relaxed 15 defect structures with PBEsol, and then, with r²SCAN, the best at each charge that the defect held. A relaxation stops, often at its first step in the second functional, once it is predicted to gain under 4 meV more in the first or 8 meV in the second, and that gain is counted. One that runs out of steps may have up to 50 meV left. The size correction (after Kumagai and Oba) uses a static permittivity of 10.4 to 10.9 by axis.", "VASP then ran HSE06 on four of the defect's structures and on the perfect cell, with the atoms held. Those are the states that were stable in r²SCAN or might become so, with any other spin that lay lowest in PBEsol but that neither of the two could hold, and the hybrid hasn't tested any other charge. The valence-band top is the perfect cell's highest level, moved by r²SCAN's step from its k-point to the true top, and the gap of 6.0 eV is HSE06's by our DFT code.", "An electron that might trap itself beside it wasn't sought.", "The remaining notes are on the crystal's structure and ground state.", "The gap in r²SCAN is typically 20 to 30% too narrow, by our tests."], "caution": "Some of these results are doubtful; see the notes after them.", "values": {"stable_charges": null, "transition_levels": null}, "structure": {"cell": {"a": 4.804, "c": 15.387}, "sites": [["Sc", "3a", 0, 0, 0], ["In", "3b", 0, 0, 0.5], ["B", "6c", 0, 0, 0.2503], ["O", "18f", 0.0084, 0.2907, 0.7493]], "relaxed_in": "r²SCAN", "starting_structure": "a calculated one, made by putting other elements into a structure from the Materials Project or the Crystallography Open Database and relaxing it with the learned potential PET-OMat"}, "ground_state": {"method": "r²SCAN", "program": "our DFT code", "energy_above_hull_meV_per_atom": 0, "magnetic_order": "none"}, "notes_on_the_results": {"notes": ["Its levels in HSE06 aren't settled, since the study in r²SCAN, with self-interaction taken out, traps a hole on it, and the hybrid binds it less than that study does, and by under 0.6 eV if at all, on a structure from that study.", "Counting from the valence-band top, the study from r²SCAN's energies, in the same gap, has (+1/0) at 0.58 eV; (0/−2) at 5.45 eV. That study's energy at a charge of +1 isn't plain r²SCAN's, whose self-interaction tends to spread a carrier. The trapped hole's energy is taken from its orbital, as calculated in the same structure without that carrier. Not all of that study's levels are settled.", "These further numbers aren't settled. By HSE06's own states, at +1, 0, −1 and −2, (+1/0) lies 0.00 eV inside the valence band, and (0/−2) lies 0.56 eV below the conduction-band bottom."], "on_the_method": {"known_error": "This sort of defect wasn't checked systematically, but donors' levels deeper than 0.1 eV were 0.3 eV from measured ones on average, and anion vacancies' 0.5 eV."}}, "run_times": {"this_property": ["Our DFT code, r²SCAN single point (10 atoms, 100 k-points): 7 s on 4 vCPUs (Intel Xeon Platinum 8488C).", "Our DFT code, HSE06 single point with band energies (10 atoms, 4×4×4 k-mesh, bands at 1 k-point): 16 s on 16 vCPUs (AMD EPYC).", "Our DFT code, r²SCAN single point with band energies (10 atoms, 196 k-points, bands at 4 k-points): 6 s on 4 vCPUs (Intel Xeon).", "Our DFT code, r²SCAN DFPT Γ-point phonons, permittivity and Born charges with their ground state (10 atoms, 100 k-points, further k-points of its own for the field's response): 15 s on 16 vCPUs (AMD EPYC).", "pydefect, finite-size charge corrections, 20 runs: 1 to 5 s each on 4 vCPUs (AMD EPYC), summing to 52 s.", "Its runs, timed or not, include those on the perfect crystal, and the semilocal search for the defect's structures."]}}